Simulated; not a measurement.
{"formula": "Na2TlMoF6", "space_group": "P2_1/c", "property": "magnetic ground state among collinear orders", "method": {"name": "r²SCAN+U (U = 2.7 eV on Mo)", "program": "dft", "known_error": "On oxides and halides with a U in our tests, it told rightly whether a magnet has a net moment or is an antiferromagnet in 158 of 184, missed measured ordered moments by 0.3 μB on average, and gave an order to 10 of 11 that really have none. Its competing phases and elements may have used any of our builds. Put on one zero, their energies agreed within 0.13 meV per atom in nine of ten, but about one magnetic run in fifty ended in another state."}, "notes": ["The moments are spins alone, and a site's is that within a sphere whose radius is about 0.4 of its atom's shortest bond. That holds only a third to three quarters of a 4d or 5d ion's spin.", "A label such as F1 counts that element's sites, in the structure's order.", "The values with spin–orbit coupling rest on a further run, with no atom moved and the spins started along c. All the others leave it out.", "The gap in r²SCAN+U may be too narrow, but a U on Mo or W can also open a gap in a crystal that is really a metal."], "caution": "Some of these results are doubtful; see the notes after them.", "structure": {"cell": {"a": 5.892, "b": 6.289, "c": 10.266, "beta": 124.8}, "sites": [["Na", "4e", 0.2147, 0.0068, 0.7135], ["Tl", "2a", 0, 0, 0], ["Mo", "2d", 0.5, 0, 0.5], ["F", "4e", 0.1802, 0.1373, 0.4946], ["F", "4e", 0.1964, 0.7878, 0.3392], ["F", "4e", 0.4618, 0.1851, 0.3205]], "relaxed_in": "r²SCAN+U (U = 2.7 eV on Mo)", "starting_structure": "a calculated one from the Alexandria database"}, "values": {"magnetic_order": "ferromagnetic", "kind_of_order_is_decided_in_this_method": false, "net_moment_μB_per_formula_unit": 3.0, "magnetisation_T": 0.22, "site_moments_μB": {"Mo": 1.72, "F1": 0.03}, "with_spin_orbit": {"sizes_of_spin_moments_μB": {"Mo": 1.72}, "net_spin_moment_μB_per_formula_unit": 3.0}, "without_it_on_the_same_k_points": {"sizes_of_spin_moments_μB": {"Mo": 1.72}, "net_spin_moment_μB_per_formula_unit": 3.0}}, "ground_state": {"method": "r²SCAN+U", "program": "dft", "energy_above_hull_meV_per_atom": 46}, "notes_on_the_results": {"notes": ["The lowest orders that were compared lie within 1 meV per magnetic atom of each other, so in this method the crystal would order only below about 10 K, if at all, unless other pairs of spins couple more strongly.", "The crystal's relaxation moved far from the starting structure.", "The magnetic order is undecided, since the lowest states are too close to rank with confidence. One of them has opposed spins and no net moment, and the values are for another.", "This is the lowest state found from nine collinear starts. With the full k-points, and relaxed only where that promised a gain, the best other state, in which the share of Mo–Mo pairs that are opposed is none at 5.89 Å, all at 6.02 Å and none at 6.29 Å, lies within 0.1 meV per Mo of it."]}}